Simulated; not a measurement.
{"formula": "Ir2ZnSi", "space_group": "P4/mmm", "property": "orbital make-up of the electronic states", "method": {"name": "r²SCAN, with Löwdin's projections of the states", "program": "our DFT code", "known_error": "In our tests on 61 crystals, our DFT code and VASP agreed within 0.05 eV on a centre and 1 point on a share nine times in ten, but another choice of orbitals often changes a share by 10 to 60% of itself, and typically moves a centre by 0.1 eV, or by 0.3 for an early metal's d and 0.7 for a metal's p."}, "notes": ["Our DFT code projects the states on free atoms' orbitals, made orthogonal by Löwdin's method, and our own script averages over energy, so counts and shares are approximate.", "A shell's centre is the mean energy of the middle 80% of its filled states, over all its element's atoms, and its marks are the means around their 10% and 90% points. Its count includes its share of the bonds, so a formally empty shell has one too.", "In our tests against measurement (in arXiv:1505.05245 and arXiv:2007.11150), r²SCAN put the d states of Zn and Cd 1.6 to 3.2 eV too high.", "Energies are from the Fermi level, and states are counted down to −12 eV, or −17 for Zn 3d and Si 3p. A shell may have gaps between its marks, so its centre is a mean and needn't be a level. Weight in a distant band can pull a mark far out, and the centre too.", "Densities of states are of both spins, and are converged to about 5%, except beside narrow peaks and in dips. Those at the Fermi level are averaged over about 0.1 eV, so beside a steep edge they take in its tail.", "The rest of the states lies in shells that aren't named, such as most elements' outer s, or in no orbital, as between the atoms. Most metals' empty p shells aren't projected on, so their neighbours' counts and shares take in part of that weight.", "These states are calculated without spin–orbit coupling, which would split Ir 5d."], "caution": "The crystal's structure or ground state is in some doubt; see the notes after the results.", "values": {"filled_shells": {"Ir 5d": {"electrons_per_atom": 8.2, "centre_eV": -3.62, "lower_mark_eV": -7.0, "upper_mark_eV": -1.3}, "Zn 3d": {"electrons_per_atom": 10.0, "centre_eV": -7.5, "lower_mark_eV": -8.0, "upper_mark_eV": -6.5}, "Si 3p": {"electrons_per_atom": 2.8, "centre_eV": -6.15, "lower_mark_eV": -10.1, "upper_mark_eV": -2.1}}, "states_at_the_fermi_level_per_eV_per_atom": 0.32, "mean_states_per_eV_per_atom_in_ranges_from_the_fermi_level": {"−1.5 to 0 eV": 0.47, "−0.3 to 0 eV": 0.3, "0 to 0.3 eV": 0.28, "0 to 1.5 eV": 0.27}, "shares_at_the_fermi_level_percent": {"Ir 5d": 67, "Si 3p": 9, "Zn 3d": 1, "the rest": 22}, "states_at_the_fermi_level_per_eV_per_atom_of_its_element": {"Ir 5d": 0.44, "Zn 3d": 0.014, "Si 3p": 0.12}}, "structure": {"cell": {"a": 2.863, "c": 6.51}, "sites": [["Ir", "2g", 0, 0, 0.2788], ["Zn", "1c", 0.5, 0.5, 0], ["Si", "1d", 0.5, 0.5, 0.5]], "relaxed_in": "r²SCAN", "starting_structure": "a calculated one from the Alexandria database"}, "ground_state": {"method": "r²SCAN", "program": "our DFT code", "energy_above_hull_meV_per_atom": 45, "magnetic_order": "none"}, "notes_on_the_results": {"notes": ["Within 1.5 eV of the Fermi level the density of states, per eV and atom and averaged over about 0.1 eV, is highest (0.88) at −1.25 eV. Within 1.5 eV of the Fermi level it is lowest (0.24) at +0.50 eV.", "The remaining notes are on the crystal's structure and ground state.", "Learned potentials relaxed some other structures of this formula and put them higher, and DFT didn't calculate them, so one may still be lower."]}, "run_times": {"this_property": ["Our DFT code, r²SCAN single point with density of states (4 atoms, 864 k-points, 5,290-point k-mesh for the density of states): 20 s on 4 vCPUs (AMD EPYC)."]}}